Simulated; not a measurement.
{"fragment": "CCCHC(O)CO", "formula": "C5HO2", "face": "Rh(100)", "about": "Part of a network of reactions for the thermal atomic layer deposition of Rh on itself. The slab was cut from the crystal at rev-vdW-DF2's lattice (a = 3.811 Å), and is 7.6 Å thick, with its lowest 60% of atoms held. In rev-vdW-DF2 its surface energy is 14% above that of the lowest face that was tried, (111). In rev-vdW-DF2's tests of this slab with Cl, CO and an adatom, a finer k-mesh than the energies' moved an energy of adsorption by up to 0.01 eV (0.6%), a wider cell (where the site was the same) by 0.007 eV (0.4%), and more held layers by 0.02 eV (1.1%), where the percentages are of those energies' mean size.", "method": "Plane-wave PAW DFT. rev-vdW-DF2 made the structures and vibrations, from starts that learned potentials proposed, and r²SCAN+rVV10, optB88-vdW and RPBE are single points on those structures. optB88-vdW is close kin to rev-vdW-DF2, so their agreement shows little, and RPBE has no dispersion, so it binds large fragments too weakly. A star marks what is adsorbed. Each fragment is alone in its cell on a clean face, where a film that grows is crowded and rough. Energies are electronic, with no zero-point energy unless they say so. The slab is Rh80, with its lowest 48 atoms held, in a cell of 1.16 nm² by 25 Å, with a dipole correction. Its k-mesh is 2×2 shifted for structures and 3×3 for energies, which are extrapolated from a Gaussian smearing of 0.2 eV. Each energy had a search for lower electronic states. rev-vdW-DF2's also tested for a magnet, and the other methods have spin only where it found one. Free molecules and solids were relaxed in rev-vdW-DF2 too, in cells and meshes of their own, and each method has one cutoff for them and the slab. Atoms count as bonded within 1.22 times the sum of their covalent radii plus 0.1 Å, and hollows of different stacking aren't told apart. Wavenumbers are with the slab held still, so by the reduced mass the stretch of a bond to one of its atoms is too low, by up to about half where that atom is much the lighter.", "search": "The learned potential PET-MAD relaxed 112 starts, which were made by docking it at random sites. It then tried 96 changes to the lowest. Another learned potential relaxed 144 more starts. DFT relaxed 5 of the proposed structures.", "known_errors": ["Against 9 binding energies of H, O and small molecules on Ru, Rh and Ir, derived from measurements, the mean absolute error was 0.33 eV (29% of the mean size) in rev-vdW-DF2, 0.49 (43%) in r²SCAN+rVV10, 0.33 (29%) in optB88-vdW and 0.29 (25%) in RPBE. In rev-vdW-DF2, all of them were too strong. RPBE's error is mostly that of NH₃ and two alkanes, which it binds too weakly or not at all. In rev-vdW-DF2, 7 differences between them of over 0.2 eV (0.61 on average) were 25% off, and 100% had the right sign. So rev-vdW-DF2 missed our pass mark (0.2 eV and 25%, with differences under 50% off and 85% right in sign). Trends between faces are barely tested. No measured case had a halogen, a precursor or a large ligand, or was on Mo or a compound.", "A random 75 early fragments were searched again, about three times as hard and from another seed. In rev-vdW-DF2 that found a state over 0.1 eV lower (3% of a mean formation energy) in 6 of them, by at most 0.8 eV. The larger ones among them had had about 50 to 65 starts on PET-MAD, where later ones have 112."], "first_starts_that_became_something_else_on_PET-MAD": {"cyclo[C(C)C(O)C(O)CH]*": 2, "cyclo[C(O)C(O)CCCH]*": 2, "CCCC(O)CO* + H*": 1}, "formation_energy_eV": {"reaction": "5 CH4(g) + 2 H2O(g) → CCCHC(O)CO* + 11.5 H2(g)", "rev-vdW-DF2": 6.4, "r²SCAN+rVV10": 6.99, "optB88-vdW": 6.4, "RPBE": 8.49, "range": "2.09 eV, 30% of their mean size (0.59 eV without RPBE)", "signs": "agree"}, "in_rev-vdW-DF2": {"bonded": "C to 4 Rh; C to 2 Rh; C to 1 Rh (×3); O to 1 Rh", "bonds_to_the_slab_Å": {"C1–Rh(s)": [1.98, 1.99, 2.4, 2.46], "C2–Rh(s)": [2.02, 2.13], "C3–Rh(s)": [2.2], "C5–Rh(s)": [2.25], "O6–Rh(s)": [2.04], "C7–Rh(s)": [1.95]}, "own_bonds_Å": {"C1–C2": 1.38, "C2–C3": 1.42, "C3–H4": 1.1, "C3–C5": 1.47, "C5–O6": 1.3, "C5–C7": 1.51, "C7–O8": 1.19}, "bader_charge_e": -0.9, "bader_charges_e": {"C1": -0.27, "C2": -0.23, "C3": -0.03, "H4": 0.09, "C5": 0.68, "O6": -1.0, "C7": 0.91, "O8": -1.05}, "work_function_eV": {"clean": 5.37, "with_it": 5.47}, "d_band_centre_of_the_bonded_atoms_when_clean_eV": -1.69, "largest_move_of_a_slab_atom_Å": 0.23, "wavenumbers_cm-1": "59 111 165 239 261 299 337 379 405 444 458 499 529 537 599 773 816 954 1037 1260 1267 1429 1759 3030", "poses_and_their_eV_above_it_on_the_structures_mesh": [["C to 4 Rh; C to 2 Rh; C to 1 Rh (×3); O to 1 Rh", 0.0], ["C to 4 Rh; C to 2 Rh (×2); C to 1 Rh; O to 2 Rh", 0.0], ["C to 4 Rh; C to 2 Rh; C to 1 Rh (×3); O to 1 Rh", 0.06], ["C to 4 Rh; C to 2 Rh (×2); O to 2 Rh", 0.11]], "structure_Å": "C1 0.00 0.00 1.09; C2 1.31 -0.05 1.53; C3 2.29 0.81 2.10; H4 2.01 1.61 2.80; C5 3.71 0.40 2.06; O6 4.08 -0.85 2.04; C7 4.77 1.47 2.12; O8 5.46 1.99 2.95; Rh(s) -1.03 1.38 0.10; Rh(s) -1.06 -1.34 0.09; Rh(s) 1.71 1.47 0.10; Rh(s) 1.65 -1.39 0.05; Rh(s) 4.42 1.45 0.20; Rh(s) 4.36 -1.34 0.08"}, "run_times": ["a search for a fragment's poses with the learned potential PET-MAD (88 atoms): 1,114 s on 16 vCPUs (Intel Xeon).", "relaxations with a learned potential, and not DFT (88 atoms): 25 s on one shared H100.", "rev-vdW-DF2 relaxation of a slab, 6 runs (80 to 88 atoms): 67 to 470 s each on 16 vCPUs (AMD EPYC, Intel Xeon).", "rev-vdW-DF2 single point on a slab, with a search for lower electronic states, 4 runs (80 to 88 atoms): 36 to 509 s each on 16 vCPUs (AMD EPYC).", "r²SCAN+rVV10 single point on a slab, with a search for lower electronic states, 2 runs (80 to 88 atoms): 157 to 280 s each on 16 vCPUs (AMD EPYC).", "optB88-vdW single point on a slab, with a search for lower electronic states, 2 runs (80 to 88 atoms): 77 to 129 s each on 16 vCPUs (AMD EPYC, Intel Xeon).", "RPBE single point on a slab, with a search for lower electronic states, 2 runs (80 to 88 atoms): 153 to 187 s each on 16 vCPUs (Intel Xeon).", "rev-vdW-DF2 force constants of an adsorbate by finite differences in the DFT code, 2 runs (88 atoms): 403 to 708 s each on 16 vCPUs (AMD EPYC, Intel Xeon)."]}